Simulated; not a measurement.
{"formula": "WSeS", "space_group": "P-6m2", "property": "doping limits", "method": {"name": "r²SCAN+rVV10 supercells of the charged native defects, at one k-point, corrected for their size, and set against HSE06's band edges", "program": "VASP 6.6.1, with our DFT code for the band edges and the permittivity, and pydefect 0.10.1 for the correction", "known_error": "Where two crystals' limits differed by 0.75 eV or more, the one with the lower value had reached the higher measured carrier density in 26 of 26 p-type pairs, mostly against three oxides, and 36 of 47 n-type ones, and in wide gaps the limits can be too hopeful by 0.7 eV or more."}, "notes": ["The limits are from vacancies of W, Se and S; interstitial W, Se and S; the antisites S on W, Se on W, W on S and W on Se. Net charges are in brackets, with any spin. With its electrons paired, each is taken at its usual charges, or, if it has none, at growing charges of both signs, up to one that is too great for it, and beyond 4 only as far as its ions' full charges lead. Unpaired electrons are tried where one of those states has a level for them. A listed state needn't be the defect's stable one anywhere in the gap, and at a high charge may include carriers that the host traps beside it. The supercell has 54 atoms, and its images lie 9.7 Å apart. There, at one mean-value k-point, away from Γ, VASP relaxed 113 defect structures with PBEsol, and then, with r²SCAN+rVV10, each defect's best at each charge that it held. A relaxation stops, often at its first step in the second functional, once it is predicted to gain under 4 meV more in the first or 8 meV in the second, and that gain is counted. One that runs out of steps may have up to 50 meV left. The size correction (after Kumagai and Oba) uses a static permittivity of 6.0 to 14.1 by axis.", "A limit is the Fermi level at which the first of these native defects costs nothing, and says nothing of whether a dopant dissolves or is shallow.", "The remaining notes are on the crystal's structure and ground state.", "With spin–orbit coupling a gap in r²SCAN+rVV10 is usually too narrow, so it needn't be nearer the real one than the gap without."], "caution": "Some of these results are doubtful; see the notes after them.", "values": {"host_band_gap_eV": 1.18, "p_type_limit_above_valence_band_eV": -1.76, "n_type_limit_below_conduction_band_eV": -1.43, "growth_for_these_limits": "the best for each doping", "are_only_lower_bounds": true}, "structure": {"cell": {"a": 3.232, "c": 12.826}, "sites": [["W", "1a", 0, 0, 0], ["W", "1d", "1/3", "2/3", 0.5], ["Se", "2g", 0, 0, 0.3682], ["S", "2h", "1/3", "2/3", 0.1203]], "relaxed_in": "r²SCAN+rVV10", "starting_structure": "a calculated one from the Alexandria database"}, "ground_state": {"method": "r²SCAN+rVV10", "program": "our DFT code", "energy_above_hull_meV_per_atom": 13, "magnetic_order": "none"}, "notes_on_the_results": {"notes": ["Aligned by the mean electrostatic potential, HSE06's valence-band top lies 0.21 eV below r²SCAN+rVV10's, and its conduction-band bottom 0.10 eV above r²SCAN+rVV10's, whose gap is 0.87 eV with the supercell's settings. These values leave out spin–orbit coupling, which narrows the ground state's gap by 0.11 eV. The chemical potentials are bounded by the crystal's competing phases, calculated in our DFT code with r²SCAN+rVV10 at 0 K. Any lower form of its own formula is ignored. These energies put the crystal 13 meV per atom above its competing phases of other formulas, which is within the functional's error, so it is taken as level with them, which narrows the chemical potentials' range or fixes them.", "p-type limit: −1.76 eV, counted from the valence-band top into the gap, and so inside the band. Only with the Fermi level there would interstitial W (4+) cost nothing. This is with chemical potentials, counted from the elements at 0 K, of −1.84 eV for W, 0.00 eV for Se and −0.45 eV for S, in equilibrium with elemental Se, solid WS₂ from the Materials Project and solid WSe₂ from the Materials Project.", "In that growth, with the Fermi level at the valence-band top, the formation energies, in the order in which the donors would pin it, are 7.03 eV for interstitial W (4+), 3.76 eV for Se on W (2+, spin 1), 5.85 eV for interstitial W (3+, spin 3/2), 4.05 eV for S on W (2+), 9.98 eV for W on Se (4+), 6.77 eV for interstitial W (2+), 3.39 eV for Se on W (+, spin 1/2), 6.87 eV for W on Se (2+), 3.80 eV for S on W (+, spin 1/2), 7.98 eV for W on S (2+), 7.00 eV for W on Se (+, spin 1/2), 7.24 eV for interstitial W (+, spin 1/2) and 7.27 eV for W on S (+, spin 1/2). Where a defect costs more at a greater charge, by these energies it never takes that charge with the Fermi level in the gap. For W on Se (3+) there is only a rough estimate from PBEsol, by which it would pin the Fermi level later. Interstitial W (4+) has 3 S at 2.31 to 2.52 Å and 3 Se at 2.45 to 2.62 Å.", "n-type limit: −1.43 eV, counted from the conduction-band bottom into the gap, and so inside the band. Only with the Fermi level there would the S vacancy (2−) and the W vacancy (4−) cost nothing. This is with chemical potentials, counted from the elements at 0 K, of −0.52 eV for W, −0.66 eV for Se and −1.11 eV for S, in equilibrium with solid WS₂ from the Materials Project and solid WSe₂ from the Materials Project.", "In that growth, with the Fermi level at the conduction-band bottom, the formation energies, in the order in which the acceptors would pin it, are 2.86 eV for the S vacancy (2−), 5.71 eV for the W vacancy (4−), 2.98 eV for the Se vacancy (2−), 5.17 eV for the W vacancy (3−, spin 1/2), 4.52 eV for the W vacancy (2−), 2.32 eV for the S vacancy (−, spin 1/2), 2.38 eV for the Se vacancy (−, spin 1/2), 4.87 eV for interstitial S (2−), 5.06 eV for interstitial Se (2−), 5.64 eV for Se on W (2−), 5.89 eV for S on W (2−), 7.35 eV for W on Se (2−), 4.45 eV for the W vacancy (−, spin 1/2), 4.92 eV for interstitial S (−, spin 1/2), 5.06 eV for interstitial Se (−, spin 1/2), 5.53 eV for Se on W (−, spin 1/2), 5.58 eV for S on W (−, spin 1/2) and 5.80 eV for W on S (−, spin 3/2). Where a defect costs more at a greater charge, by these energies it never takes that charge with the Fermi level in the gap. Around the S vacancy (2−), its 3 nearest W (at first 2.42 Å away) move by up to 0.1 Å outwards and 0.1 Å inwards.", "The S vacancy (2+), the S vacancy (+), the Se vacancy (2+), the Se vacancy (+), interstitial W (5+), S on W (4+), S on W (3+), Se on W (4+), Se on W (3+), W on S (4+), W on S (3+), W on Se (6+) and W on Se (5+) are left out, since each doesn't hold that charge here, and takes electrons from the valence band or from distant atoms. S on W (4−), S on W (3−), Se on W (4−), Se on W (3−), W on S (2−), W on S (4−), W on S (3−), W on Se (4−), W on Se (−) and W on Se (3−) are left out, since each doesn't hold that charge here, and gives electrons to the conduction band or to distant atoms. Whether a defect holds a charge was tested only in PBEsol or r²SCAN, so a state that is left out might be held with the Fermi level between r²SCAN's band edge and HSE06's. Both limits lie beyond r²SCAN's own band edges, so such a state could pin the Fermi level sooner. A hole or an electron in a wide orbital that is made of a band's own states is taken to move with that band's edge from r²SCAN to HSE06. The formation energies above include that change, which is 0.42 eV for S on W (2+), 0.21 eV for S on W (+, spin 1/2), 0.21 eV for Se on W (2+, spin 1), 0.42 eV for W on S (2+), 0.84 eV for W on Se (4+), 0.20 eV for the Se vacancy (2−), 0.20 eV for the W vacancy (4−), 0.30 eV for the W vacancy (3−, spin 1/2) and 0.40 eV for W on Se (2−). Far inside a band, a charge state that wasn't calculated can form first. So may one that the defect doesn't hold at the band's edge. Such a limit can therefore be too hopeful, by up to about 1 eV.", "A separate study of Se on S found a state at a charge of −1 that isn't counted here. In the same growth it would put the n-type limit at −0.59 eV, so the one that is given may be too hopeful.", "The remaining notes are on the crystal's structure and ground state.", "The crystal's relaxation began in space group P3m1 with 6 atoms in the primitive cell, and ended within 0.03 Å of the higher symmetry of space group P-6m2.", "At its size, the gap in r²SCAN+rVV10 is typically 20 to 40% too narrow, by our tests, and can be under half the real one."]}, "run_times": {"this_property": ["Our DFT code, r²SCAN single point, 2 runs (6 atoms): 5 s (98 k-points) and 6 s (432 k-points) on 4 vCPUs (AMD EPYC).", "Our DFT code, r²SCAN single point with band energies, 3 runs (6 atoms): from 6 s (243 k-points, bands at 4 k-points) to 14 s (300 k-points, bands at 124 k-points) on 4 vCPUs (AMD EPYC), summing to 28 s.", "Our DFT code, HSE06 single point with band energies (6 atoms, 243 k-points, bands at 1 k-point): 45 s on 16 vCPUs (AMD EPYC).", "Our DFT code, HSE06 single point (6 atoms, 243 k-points): 25 s on 16 vCPUs (AMD EPYC).", "Our DFT code, r²SCAN DFPT Γ-point phonons, permittivity and Born charges with their ground state (6 atoms, 300 k-points, further k-points of its own for the field's response): 20 s on 16 vCPUs (AMD EPYC).", "pydefect, finite-size charge corrections, 155 runs: 2 to 5 s each on 4 vCPUs, summing to 6.5 min.", "Its runs, timed or not, include those on the perfect crystal, and any on an element, but not those behind its hull of competing phases."]}}